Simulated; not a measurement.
{"formula": "C11H16Cl2HgN4", "space_group": "P-1", "property": "electric field gradients and quadrupole couplings", "method": {"name": "r²SCAN+rVV10", "program": "dft", "known_error": "These runs use's own PAW data, which differ from the ground state's."}, "notes": ["The gradients are for atoms at rest. Vzz is the tensor's principal value of largest size. A coupling is the size of eQVzz/h, for the isotope's tabulated quadrupole moment Q (Stone, IAEA, INDC(NDS)-0833, 2021). A site's number counts its element's sites in the structure's order.", "Spin–orbit coupling is left out, which can move the gradients at and beside Hg. In our tests it moved some heavy elements' by next to nothing, and Bi's in Bi₂Se₃ by over half.", "We haven't compared a gradient at Hg with measurement, so the known error doesn't cover it.", "Our tests had no ²H, and no ¹⁴N in a molecule. Where water or a CH₃, NH₃ or NH₄ group turns, a measured coupling is an average, and can be far smaller.", "The remaining notes are on the crystal's structure and ground state.", "In a crystal of molecules, the gap in r²SCAN+rVV10 was typically 35 to 45% narrower than by G₀W₀ in our tests."], "caution": "Some of these results are doubtful; see the notes after them.", "structure": {"cell": {"a": 7.539, "b": 9.053, "c": 11.458, "alpha": 67.98, "beta": 71.86, "gamma": 81.11}, "sites": [["N", "2i", 0.0762, 0.4556, 0.2281], ["N", "2i", 0.0817, 0.5975, 0.1279], ["N", "2i", 0.2433, 0.5499, 0.6424], ["N", "2i", 0.3143, 0.4086, 0.7115], ["H", "2i", 0.0187, 0.6729, 0.5737], ["H", "2i", 0.027, 0.4615, 0.617], ["H", "2i", 0.0787, 0.1148, 0.3191], ["H", "2i", 0.1115, 0.7733, 0.8733], ["H", "2i", 0.265, 0.1727, 0.3536], ["H", "2i", 0.3087, 0.6581, 0.8144], ["H", "2i", 0.2399, 0.8396, 0.4425], ["H", "2i", 0.3068, 0.1088, 0.2182], ["H", "2i", 0.2804, 0.9016, 0.5605], ["H", "2i", 0.2487, 0.7075, 0.3068], ["H", "2i", 0.3618, 0.3591, -0.0114], ["H", "2i", 0.331, 0.7897, 0.89], ["H", "2i", 0.3679, 0.6806, 0.1581], ["H", "2i", 0.3281, 0.3594, 0.4307], ["H", "2i", 0.4694, 0.8791, 0.4298], ["H", "2i", 0.4513, 0.8147, 0.2047], ["Hg", "2i", 0.1047, 0.1821, 0.8394], ["C", "2i", 0.0495, 0.5593, 0.6442], ["C", "2i", 0.1875, 0.3418, 0.1862], ["C", "2i", 0.2103, 0.1761, 0.2747], ["C", "2i", 0.1973, 0.5741, 0.021], ["C", "2i", 0.2391, 0.7057, 0.8922], ["C", "2i", 0.2671, 0.4151, 0.0536], ["C", "2i", 0.338, 0.8289, 0.4983], ["C", "2i", 0.3754, 0.6614, 0.5776], ["C", "2i", 0.3878, 0.6998, 0.2417], ["C", "2i", 0.462, 0.413, 0.3922], ["C", "2i", 0.4932, 0.4304, 0.692], ["Cl", "2i", 0.1022, 0.1469, 0.6358], ["Cl", "2i", 0.2305, 0.0186, 0.02]], "relaxed_in": "r²SCAN+rVV10", "starting_structure": "a measured one from the Crystallography Open Database"}, "values": {"sites": {"N1": {"Vzz_1e21_V_per_m2": -8.2, "asymmetry": 0.47, "isotope": "14N", "quadrupole_coupling_size_MHz": 4.05, "highest_NQR_line_MHz": 3.51}, "N2": {"Vzz_1e21_V_per_m2": 8.0, "asymmetry": 0.25, "isotope": "14N", "quadrupole_coupling_size_MHz": 3.95, "highest_NQR_line_MHz": 3.21}, "N3": {"Vzz_1e21_V_per_m2": -8.01, "asymmetry": 0.4, "isotope": "14N", "quadrupole_coupling_size_MHz": 3.96, "highest_NQR_line_MHz": 3.36}, "N4": {"Vzz_1e21_V_per_m2": 8.01, "asymmetry": 0.55, "isotope": "14N", "quadrupole_coupling_size_MHz": 3.96, "highest_NQR_line_MHz": 3.51}, "H1": {"Vzz_1e21_V_per_m2": 2.49, "asymmetry": 0.08, "isotope": "2H", "quadrupole_coupling_size_MHz": 0.172, "highest_NQR_line_MHz": 0.133}, "H2": {"Vzz_1e21_V_per_m2": 2.44, "asymmetry": 0.05, "isotope": "2H", "quadrupole_coupling_size_MHz": 0.169, "highest_NQR_line_MHz": 0.129}, "H3": {"Vzz_1e21_V_per_m2": 2.6, "asymmetry": 0.04, "isotope": "2H", "quadrupole_coupling_size_MHz": 0.18, "highest_NQR_line_MHz": 0.137}, "H4": {"Vzz_1e21_V_per_m2": 2.64, "asymmetry": 0.03, "isotope": "2H", "quadrupole_coupling_size_MHz": 0.182, "highest_NQR_line_MHz": 0.138}, "H5": {"Vzz_1e21_V_per_m2": 2.65, "asymmetry": 0.04, "isotope": "2H", "quadrupole_coupling_size_MHz": 0.183, "highest_NQR_line_MHz": 0.139}, "H6": {"Vzz_1e21_V_per_m2": 2.71, "asymmetry": 0.04, "isotope": "2H", "quadrupole_coupling_size_MHz": 0.187, "highest_NQR_line_MHz": 0.142}, "H7": {"Vzz_1e21_V_per_m2": 2.64, "asymmetry": 0.05, "isotope": "2H", "quadrupole_coupling_size_MHz": 0.182, "highest_NQR_line_MHz": 0.139}, "H8": {"Vzz_1e21_V_per_m2": 2.69, "asymmetry": 0.05, "isotope": "2H", "quadrupole_coupling_size_MHz": 0.186, "highest_NQR_line_MHz": 0.142}, "H9": {"Vzz_1e21_V_per_m2": 2.56, "asymmetry": 0.03, "isotope": "2H", "quadrupole_coupling_size_MHz": 0.177, "highest_NQR_line_MHz": 0.134}, "H10": {"Vzz_1e21_V_per_m2": 2.67, "asymmetry": 0.02, "isotope": "2H", "quadrupole_coupling_size_MHz": 0.184, "highest_NQR_line_MHz": 0.139}, "H11": {"Vzz_1e21_V_per_m2": 2.9, "asymmetry": 0.08, "isotope": "2H", "quadrupole_coupling_size_MHz": 0.2, "highest_NQR_line_MHz": 0.154}, "H12": {"Vzz_1e21_V_per_m2": 2.65, "asymmetry": 0.04, "isotope": "2H", "quadrupole_coupling_size_MHz": 0.183, "highest_NQR_line_MHz": 0.139}, "H13": {"Vzz_1e21_V_per_m2": 2.68, "asymmetry": 0.02, "isotope": "2H", "quadrupole_coupling_size_MHz": 0.185, "highest_NQR_line_MHz": 0.14}, "H14": {"Vzz_1e21_V_per_m2": 2.86, "asymmetry": 0.08, "isotope": "2H", "quadrupole_coupling_size_MHz": 0.198, "highest_NQR_line_MHz": 0.152}, "H15": {"Vzz_1e21_V_per_m2": 2.66, "asymmetry": 0.04, "isotope": "2H", "quadrupole_coupling_size_MHz": 0.184, "highest_NQR_line_MHz": 0.139}, "H16": {"Vzz_1e21_V_per_m2": 2.68, "asymmetry": 0.04, "isotope": "2H", "quadrupole_coupling_size_MHz": 0.186, "highest_NQR_line_MHz": 0.141}, "Hg": {"Vzz_1e21_V_per_m2": 22.4, "asymmetry": 0.64, "Vzz_axis": "at 74° to its shortest bond (to N)", "isotope": "201Hg", "quadrupole_coupling_size_MHz": 210, "highest_NQR_line_MHz": 112}, "C1": {"Vzz_1e21_V_per_m2": -3.57, "asymmetry": 0.8}, "C2": {"Vzz_1e21_V_per_m2": -2.95, "asymmetry": 0.24}, "C3": {"Vzz_1e21_V_per_m2": 1.19, "asymmetry": 0.26}, "C4": {"Vzz_1e21_V_per_m2": 2.41, "asymmetry": 0.94}, "C5": {"Vzz_1e21_V_per_m2": 1.05, "asymmetry": 0.28}, "C6": {"Vzz_1e21_V_per_m2": 1.34, "asymmetry": 0.3}, "C7": {"Vzz_1e21_V_per_m2": 1.16, "asymmetry": 0.1}, "C8": {"Vzz_1e21_V_per_m2": -2.88, "asymmetry": 0.18}, "C9": {"Vzz_1e21_V_per_m2": 0.87, "asymmetry": 0.32}, "C10": {"Vzz_1e21_V_per_m2": 1.17, "asymmetry": 0.35}, "C11": {"Vzz_1e21_V_per_m2": 2.4, "asymmetry": 0.81}, "Cl1": {"Vzz_1e21_V_per_m2": 15.7, "asymmetry": 0.15, "isotope": "35Cl", "quadrupole_coupling_size_MHz": 31.0, "highest_NQR_line_MHz": 15.5}, "Cl2": {"Vzz_1e21_V_per_m2": 16.6, "asymmetry": 0.32, "isotope": "35Cl", "quadrupole_coupling_size_MHz": 32.8, "highest_NQR_line_MHz": 16.7}}}, "ground_state": {"method": "r²SCAN+rVV10", "program": "dft", "energy_above_hull_meV_per_atom": 217, "magnetic_order": "none"}, "notes_on_the_results": {"notes": ["Where the asymmetry is near 1, Vzz's sign and axis say little.", "The remaining notes are on the crystal's structure and ground state.", "Its volume ends 6% smaller than in the measured structure from which it began. The calculation leaves out thermal and zero-point expansion."]}, "run_times": {"this_property": ["r²SCAN+rVV10 single point with electric field gradients (68 atoms, 60 k-points): 2.3 min on 4 vCPUs (Intel Xeon)."]}}